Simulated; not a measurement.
{"formula": "Nb12IrAu3", "space_group": "Pmmm", "property": "electric field gradients and quadrupole couplings", "method": {"name": "r²SCAN", "program": "dft", "known_error": "These runs use's own PAW data, which differ from the ground state's."}, "notes": ["The gradients are for atoms at rest. Vzz is the tensor's principal value of largest size. A coupling is the size of eQVzz/h, for the isotope's tabulated quadrupole moment Q (Stone, IAEA, INDC(NDS)-0833, 2021). A site's number counts its element's sites in the structure's order.", "Spin–orbit coupling is left out, which can move the gradients at and beside Ir and Au. In our tests it moved some heavy elements' by next to nothing, and Bi's in Bi₂Se₃ by over half."], "caution": "Some of these results are doubtful; see the notes after them.", "structure": {"cell": {"a": 5.194, "b": 5.2, "c": 10.41}, "sites": [["Nb", "2i", 0.2554, 0, 0], ["Nb", "2j", 0.2503, 0, 0.5], ["Nb", "2r", 0, 0.5, 0.1208], ["Nb", "2r", 0, 0.5, 0.3738], ["Nb", "4v", 0.5, 0.254, 0.246], ["Ir", "1f", 0.5, 0.5, 0], ["Au", "1h", 0.5, 0.5, 0.5], ["Au", "2q", 0, 0, 0.2491]], "relaxed_in": "r²SCAN", "starting_structure": "a calculated one from the Materials Project"}, "values": {"sites": {"Nb1": {"Vzz_1e21_V_per_m2": 7.39, "asymmetry": 0.6, "isotope": "93Nb", "quadrupole_coupling_size_MHz": 57.2, "highest_NQR_line_MHz": 9.25}, "Nb2": {"Vzz_1e21_V_per_m2": 9.13, "asymmetry": 0.13, "isotope": "93Nb", "quadrupole_coupling_size_MHz": 70.7, "highest_NQR_line_MHz": 11.8}, "Nb3": {"Vzz_1e21_V_per_m2": 9.79, "asymmetry": 0.58, "isotope": "93Nb", "quadrupole_coupling_size_MHz": 75.7, "highest_NQR_line_MHz": 12.3}, "Nb4": {"Vzz_1e21_V_per_m2": 5.44, "asymmetry": 0.12, "isotope": "93Nb", "quadrupole_coupling_size_MHz": 42.1, "highest_NQR_line_MHz": 7.01}, "Nb5": {"Vzz_1e21_V_per_m2": 8.07, "asymmetry": 0.35, "isotope": "93Nb", "quadrupole_coupling_size_MHz": 62.4, "highest_NQR_line_MHz": 10.3}, "Ir": {"Vzz_1e21_V_per_m2": -1.52, "asymmetry": 0.01, "isotope": "191Ir", "quadrupole_coupling_size_MHz": 30.0, "highest_NQR_line_MHz": 15.0}, "Au1": {"Vzz_1e21_V_per_m2": 0.69, "asymmetry": 0.34, "Vzz_axis": "along c", "isotope": "197Au", "quadrupole_coupling_size_MHz": 9.07, "highest_NQR_line_MHz": 4.62}, "Au2": {"Vzz_1e21_V_per_m2": 0.59, "asymmetry": 0.06, "Vzz_axis": "along a", "isotope": "197Au", "quadrupole_coupling_size_MHz": 7.81, "highest_NQR_line_MHz": 3.91}}}, "ground_state": {"method": "r²SCAN", "program": "dft", "energy_above_hull_meV_per_atom": 5, "magnetic_order": "none"}, "notes_on_the_results": {"notes": ["At Au1, a coarser mesh of k-points changes the gradient by 16%.", "At Au2, a coarser mesh of k-points changes the gradient by 6%.", "By Löwdin's projections in the DFT code, Au1's d orbitals hold 9.41 electrons, and dxy + dx²−y² − (dxz + dyz)/2 − dz² is 0.00, with z along the axis of Vzz; Au2's d orbitals hold 9.41 electrons, and dxy + dx²−y² − (dxz + dyz)/2 − dz² is 0.00, with z along the axis of Vzz. These counts move charge from anions to cations, so they compare only between sites with like neighbours, and to about 0.03 electron. A positive imbalance makes Vzz more positive, but uneven p orbitals, which aren't counted, often outweigh it.", "The gradient at Au1 and Au2 is less sure than the known error says. Those of linear gold(I) were 11 to 38% too small, and those of square-planar gold(III) up to 1.9 mm/s off, most of all where the measured one is near zero.", "The gradient at Ir is less sure than the known error says.", "At Nb1, Nb2, Nb3, Nb4, Nb5 and Ir, a coarser mesh of k-points may change the gradient by up to a quarter, or by 0.04 × 10²¹ V/m² where it is small."]}, "run_times": {"this_property": ["r²SCAN single point with electric field gradients (16 atoms, 648 k-points): 1.8 min on 4 vCPUs (Intel Xeon).", "r²SCAN single point with electric field gradients on a coarser k-mesh as a check (16 atoms, 320 k-points): 92 s on 4 vCPUs (Intel Xeon).", "r²SCAN single point (16 atoms, 320 k-points): 22 s on 16 vCPUs (AMD EPYC).", "Together these used 19 vCPU-minutes."]}}